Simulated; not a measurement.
{"formula": "Ba7Sn(BO3)6", "space_group": "R-3", "property": "infrared spectrum", "method": {"name": "r²SCAN, from the harmonic vibrations at Γ and the Born charges", "program": "dft", "known_error": "In our tests of r²SCAN on 200 measured infrared and Raman lines of 41 crystals, half of the frequencies were within 1.6% and nine in ten within 7%, soft ones worst, but no intensity was compared with a measurement."}, "notes": ["By symmetry, the optical modes are 15Ag + 15Eg, seen in Raman spectra alone; and 16Au + 16Eu, seen in infrared spectra alone.", "Only a few kinds of bond are examined in naming a mode's motion, so it may also stretch others.", "The lines are at their harmonic, transverse frequencies. Stability away from Γ wasn't calculated. Intensities are areas, averaged over directions and for a mole of the formula as it's written. A relative one has the largest as 100, and is null where symmetry forbids the line. Brackets give the direction of the field that is absorbed. Only the main shares of the kinetic energy are given.", "The values leave out spin–orbit coupling.", "The remaining notes are on the crystal's structure and ground state.", "The gap in r²SCAN is typically 20 to 30% too narrow, by our tests."], "caution": "Some of these results are doubtful; see the notes after them.", "structure": {"cell": {"a": 13.11, "c": 9.603}, "sites": [["Ba", "3a", 0, 0, 0], ["Ba", "18f", 0.0357, 0.4665, 0.3037], ["Sn", "3b", 0, 0, 0.5], ["B", "18f", 0.0571, 0.1913, 0.2518], ["O", "18f", 0.0067, 0.2537, 0.2021], ["O", "18f", 0.0315, 0.1494, 0.3907], ["O", "18f", 0.0383, 0.866, 0.1755]], "relaxed_in": "r²SCAN", "starting_structure": "a measured one from the Crystallography Open Database"}, "values": {"infrared_active_lines": 32, "strongest_line_cm-1": 1296, "its_intensity_km_per_mol": 6426, "total_intensity_km_per_mol": 23581, "highest_polar_longitudinal_frequency_cm-1": 1345, "lines": [{"frequency_cm-1": 60, "symmetry": "Eu (⊥ c)", "relative_intensity": 1, "raman_active": false, "kinetic_energy": "Ba 88%"}, {"frequency_cm-1": 64, "symmetry": "Au (∥ c)", "relative_intensity": 0, "raman_active": false, "kinetic_energy": "Ba 90%"}, {"frequency_cm-1": 64, "symmetry": "Ag", "relative_intensity": null, "raman_active": true, "kinetic_energy": "Ba 91%"}, {"frequency_cm-1": 73, "symmetry": "Eg", "relative_intensity": null, "raman_active": true, "kinetic_energy": "Ba 97%"}, {"frequency_cm-1": 80, "symmetry": "Eu (⊥ c)", "relative_intensity": 0, "raman_active": false, "kinetic_energy": "Ba 92%"}, {"frequency_cm-1": 80, "symmetry": "Ag", "relative_intensity": null, "raman_active": true, "kinetic_energy": "Ba 81%, O 18%"}, {"frequency_cm-1": 88, "symmetry": "Au (∥ c)", "relative_intensity": 1, "raman_active": false, "kinetic_energy": "Ba 78%, O 16%"}, {"frequency_cm-1": 100, "symmetry": "Ag", "relative_intensity": null, "raman_active": true, "kinetic_energy": "Ba 95%"}, {"frequency_cm-1": 100, "symmetry": "Eg", "relative_intensity": null, "raman_active": true, "kinetic_energy": "Ba 94%"}, {"frequency_cm-1": 111, "symmetry": "Eu (⊥ c)", "relative_intensity": 6, "raman_active": false, "kinetic_energy": "Ba 65%, O 18%"}, {"frequency_cm-1": 117, "symmetry": "Au (∥ c)", "relative_intensity": 0, "raman_active": false, "kinetic_energy": "Ba 78%"}, {"frequency_cm-1": 129, "symmetry": "Au (∥ c)", "relative_intensity": 5, "raman_active": false, "kinetic_energy": "Ba 41%, O 37%, Sn 17%"}, {"frequency_cm-1": 130, "symmetry": "Eg", "relative_intensity": null, "raman_active": true, "kinetic_energy": "Ba 92%"}, {"frequency_cm-1": 145, "symmetry": "Ag", "relative_intensity": null, "raman_active": true, "kinetic_energy": "O 77%", "motion": "shifts BO₃ groups"}, {"frequency_cm-1": 146, "symmetry": "Eu (⊥ c)", "relative_intensity": 3, "raman_active": false, "kinetic_energy": "Ba 39%, O 34%, Sn 24%"}, {"frequency_cm-1": 153, "symmetry": "Eg", "relative_intensity": null, "raman_active": true, "kinetic_energy": "O 81%", "motion": "shifts BO₃ groups"}, {"frequency_cm-1": 162, "symmetry": "Eu (⊥ c)", "relative_intensity": 19, "raman_active": false, "kinetic_energy": "O 69%, Ba 21%"}, {"frequency_cm-1": 175, "symmetry": "Au (∥ c)", "relative_intensity": 2, "raman_active": false, "kinetic_energy": "O 72%, Ba 18%"}, {"frequency_cm-1": 180, "symmetry": "Ag", "relative_intensity": null, "raman_active": true, "kinetic_energy": "O 89%"}, {"frequency_cm-1": 185, "symmetry": "Au (∥ c)", "relative_intensity": 2, "raman_active": false, "kinetic_energy": "O 66%, Sn 18%"}, {"frequency_cm-1": 187, "symmetry": "Eu (⊥ c)", "relative_intensity": 3, "raman_active": false, "kinetic_energy": "O 76%", "motion": "shifts BO₃ groups"}, {"frequency_cm-1": 195, "symmetry": "Eg", "relative_intensity": null, "raman_active": true, "kinetic_energy": "O 93%", "motion": "turns BO₃ groups"}, {"frequency_cm-1": 200, "symmetry": "Ag", "relative_intensity": null, "raman_active": true, "kinetic_energy": "O 84%, Ba 15%", "motion": "turns BO₃ groups"}, {"frequency_cm-1": 221, "symmetry": "Eu (⊥ c)", "relative_intensity": 9, "raman_active": false, "kinetic_energy": "O 89%", "motion": "turns BO₃ groups"}, {"frequency_cm-1": 223, "symmetry": "Eg", "relative_intensity": null, "raman_active": true, "kinetic_energy": "O 90%", "motion": "turns BO₃ groups"}, {"frequency_cm-1": 239, "symmetry": "Au (∥ c)", "relative_intensity": 15, "raman_active": false, "kinetic_energy": "O 75%"}, {"frequency_cm-1": 247, "symmetry": "Eu (⊥ c)", "relative_intensity": 12, "raman_active": false, "kinetic_energy": "O 85%", "motion": "turns BO₃ groups"}, {"frequency_cm-1": 251, "symmetry": "Au (∥ c)", "relative_intensity": 7, "raman_active": false, "kinetic_energy": "O 76%, Sn 20%"}, {"frequency_cm-1": 254, "symmetry": "Eg", "relative_intensity": null, "raman_active": true, "kinetic_energy": "O 87%", "motion": "shifts BO₃ groups"}, {"frequency_cm-1": 255, "symmetry": "Ag", "relative_intensity": null, "raman_active": true, "kinetic_energy": "O 84%", "motion": "shifts BO₃ groups"}, {"frequency_cm-1": 262, "symmetry": "Eg", "relative_intensity": null, "raman_active": true, "kinetic_energy": "O 87%", "motion": "shifts BO₃ groups"}, {"frequency_cm-1": 271, "symmetry": "Au (∥ c)", "relative_intensity": 0, "raman_active": false, "kinetic_energy": "O 84%", "motion": "turns BO₃ groups"}, {"frequency_cm-1": 290, "symmetry": "Eg", "relative_intensity": null, "raman_active": true, "kinetic_energy": "O 93%", "motion": "turns BO₃ groups"}, {"frequency_cm-1": 293, "symmetry": "Eu (⊥ c)", "relative_intensity": 1, "raman_active": false, "kinetic_energy": "O 78%", "motion": "shifts BO₃ groups"}, {"frequency_cm-1": 322, "symmetry": "Ag", "relative_intensity": null, "raman_active": true, "kinetic_energy": "O 86%"}, {"frequency_cm-1": 331, "symmetry": "Ag", "relative_intensity": null, "raman_active": true, "kinetic_energy": "O 92%", "motion": "turns BO₃ groups"}, {"frequency_cm-1": 333, "symmetry": "Eu (⊥ c)", "relative_intensity": 11, "raman_active": false, "kinetic_energy": "O 65%, Sn 29%"}, {"frequency_cm-1": 337, "symmetry": "Au (∥ c)", "relative_intensity": 4, "raman_active": false, "kinetic_energy": "O 86%"}, {"frequency_cm-1": 564, "symmetry": "Ag", "relative_intensity": null, "raman_active": true, "kinetic_energy": "O 93%", "motion": "bends BO₃ groups"}, {"frequency_cm-1": 567, "symmetry": "Eu (⊥ c)", "relative_intensity": 3, "raman_active": false, "kinetic_energy": "O 93%", "motion": "bends BO₃ groups"}, {"frequency_cm-1": 568, "symmetry": "Eg", "relative_intensity": null, "raman_active": true, "kinetic_energy": "O 93%", "motion": "bends BO₃ groups"}, {"frequency_cm-1": 570, "symmetry": "Au (∥ c)", "relative_intensity": 0, "raman_active": false, "kinetic_energy": "O 93%", "motion": "bends BO₃ groups"}, {"frequency_cm-1": 605, "symmetry": "Au (∥ c)", "relative_intensity": 0, "raman_active": false, "kinetic_energy": "O 88%", "motion": "bends BO₃ groups"}, {"frequency_cm-1": 607, "symmetry": "Eg", "relative_intensity": null, "raman_active": true, "kinetic_energy": "O 90%", "motion": "bends BO₃ groups"}, {"frequency_cm-1": 611, "symmetry": "Ag", "relative_intensity": null, "raman_active": true, "kinetic_energy": "O 85%", "motion": "bends BO₃ groups"}, {"frequency_cm-1": 619, "symmetry": "Eu (⊥ c)", "relative_intensity": 0, "raman_active": false, "kinetic_energy": "O 88%", "motion": "bends BO₃ groups"}, {"frequency_cm-1": 739, "symmetry": "Eu (⊥ c)", "relative_intensity": 13, "raman_active": false, "kinetic_energy": "B 81%, O 19%", "motion": "bends BO₃ groups"}, {"frequency_cm-1": 745, "symmetry": "Au (∥ c)", "relative_intensity": 2, "raman_active": false, "kinetic_energy": "B 79%, O 21%", "motion": "bends BO₃ groups"}, {"frequency_cm-1": 752, "symmetry": "Eg", "relative_intensity": null, "raman_active": true, "kinetic_energy": "B 79%, O 21%", "motion": "bends BO₃ groups"}, {"frequency_cm-1": 757, "symmetry": "Ag", "relative_intensity": null, "raman_active": true, "kinetic_energy": "B 77%, O 23%", "motion": "bends BO₃ groups"}, {"frequency_cm-1": 908, "symmetry": "Au (∥ c)", "relative_intensity": 7, "raman_active": false, "kinetic_energy": "O 97%", "motion": "stretches B–O symmetrically"}, {"frequency_cm-1": 909, "symmetry": "Eg", "relative_intensity": null, "raman_active": true, "kinetic_energy": "O 97%", "motion": "stretches B–O"}, {"frequency_cm-1": 920, "symmetry": "Eu (⊥ c)", "relative_intensity": 1, "raman_active": false, "kinetic_energy": "O 99%", "motion": "stretches B–O symmetrically"}, {"frequency_cm-1": 931, "symmetry": "Ag", "relative_intensity": null, "raman_active": true, "kinetic_energy": "O 100%", "motion": "stretches B–O symmetrically"}, {"frequency_cm-1": 1131, "symmetry": "Eg", "relative_intensity": null, "raman_active": true, "kinetic_energy": "B 72%, O 28%", "motion": "stretches B–O antisymmetrically"}, {"frequency_cm-1": 1144, "symmetry": "Au (∥ c)", "relative_intensity": 98, "raman_active": false, "kinetic_energy": "B 73%, O 27%", "motion": "stretches B–O antisymmetrically"}, {"frequency_cm-1": 1176, "symmetry": "Eu (⊥ c)", "relative_intensity": 37, "raman_active": false, "kinetic_energy": "B 71%, O 29%", "motion": "stretches B–O antisymmetrically"}, {"frequency_cm-1": 1232, "symmetry": "Ag", "relative_intensity": null, "raman_active": true, "kinetic_energy": "B 69%, O 31%", "motion": "stretches B–O antisymmetrically"}, {"frequency_cm-1": 1296, "symmetry": "Eu (⊥ c)", "relative_intensity": 100, "raman_active": false, "kinetic_energy": "B 75%, O 25%", "motion": "stretches B–O antisymmetrically"}, {"frequency_cm-1": 1305, "symmetry": "Eg", "relative_intensity": null, "raman_active": true, "kinetic_energy": "B 74%, O 26%", "motion": "stretches B–O antisymmetrically"}, {"frequency_cm-1": 1305, "symmetry": "Ag", "relative_intensity": null, "raman_active": true, "kinetic_energy": "B 74%, O 26%", "motion": "stretches B–O antisymmetrically"}, {"frequency_cm-1": 1316, "symmetry": "Au (∥ c)", "relative_intensity": 2, "raman_active": false, "kinetic_energy": "B 74%, O 26%", "motion": "stretches B–O antisymmetrically"}]}, "ground_state": {"method": "r²SCAN", "program": "dft", "energy_above_hull_meV_per_atom": 0, "magnetic_order": "none"}, "notes_on_the_results": {"notes": ["The second strongest line, at 1144 cm⁻¹, is 98% as strong as the strongest, so a small error could make them change places.", "The Born charges, as means over directions and each element's atoms, are 2.69 for Ba, 4.08 for Sn, 2.01 for B and −1.95 for O. A line's dipole needn't follow from the mean Born charges, since their principal values run from 0.44 to 2.91 for B and from −2.90 to −1.33 for O."]}, "run_times": {"this_property": ["r²SCAN DFPT Γ-point phonons, permittivity and Born charges with their ground state (32 atoms, 3×3×3 k-mesh, further k-points of its own for the field's response): 81 s on 16 vCPUs (AMD EPYC)."]}}